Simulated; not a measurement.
{"material": "amorphous La₀.₈Al₀.₂O₁.₅ on Ge", "family": "amorphous insulators on silicon, germanium and other cubic channels", "design": {"channel": "Ge", "host": "La", "guest": "Al", "share": 0.2, "nitrogen": 0}, "what": "one periodic stack of amorphous La₀.₈Al₀.₂O₁.₅ and Ge(001), with two interfaces", "formula": "Al9La37Ge88O85", "method": "A stack is periodic, with two abrupt interfaces on Ge(001), and has no native oxide, interlayer, hydrogen or fixed charge. The insulator has just enough extra anions to take the electrons of the faces' cut bonds. The insulator was melted and quenched between the faces by the learned potential PET-MAD, with every mass set to 25 u, under restraints that keep the channel whole, its back bonds free of anions, the anions apart and the film unpolarised. Then r²SCAN relaxed it for up to about eight steps at one k-point, with the channel's inner planes held, and lined up the two sides by the potentials at their atoms. The insulator's edges are medians over 6 cells of the glass alone, which PET-MAD quenched and r²SCAN relaxed. They are from PBE0 with 1/ε∞ of exact exchange, in one snapshot of PET-MAD's zero-point and 300 K vibrations. The channel's edges are HSE06's at r²SCAN's lattice, with the valence edge raised as spin–orbit coupling raises r²SCAN's. The code is our DFT code, but for the channel's lattice and spin–orbit shift and the glass's ε∞, which are VASP's.", "check_against_measurements": {"summary": "This method failed its check, against internal photoemission from one group on 12 channels and photoemission from seven groups on silicon. Between channels, a change in the insulator's conduction edge over the channel's valence edge was 0.68 eV off (root mean square), where 0.5 was allowed and predicting no change gives 0.70. A change of insulator was 0.69 eV off for electrons, against 0.64, and 0.87 for holes, against 0.92. Without silica, both were about twice as far off as predicting no change. Against internal photoemission, the conduction edges of insulators other than silica lay 0.5 eV too low on silicon, on average, and 0.5 eV too high on germanium. Barriers for holes were 0.7 eV too high on average, and Al₂O₃'s and HfO₂'s on silicon 0.9 to 2.3 eV too high. Nine of the alloy channels weren't compared, SiGe among them. The channel's gap, which the barrier for electrons subtracts, is unchecked, as are the density, the permittivity and the bonds.", "properties": {}}, "caveats": ["The potential feels no long-range field, and it sets where the ions near the interface end up, and so the interface's dipole. Melting eight pairs again in r²SCAN moved their mean barriers by up to 0.7 eV, and the standard errors leave that out.", "A stack has a gap if r²SCAN gives it over 0.3 eV at its one k-point. The others are averaged in, and the mean is unsound if they are the majority.", "By our own rule, a cell is partly crystallised if its cations' strongest Bragg peak is over half a perfect crystal's. Glassy ones have 0.15 to 0.4 of it, and some lie between.", "The hybrid's gaps of these glasses can miss those of real films by about 2 eV either way. Silica's is 9.9 eV against a measured 8.9 (Afanas'ev and Stesmans, 2000)."], "against_photoemission": "This very pair wasn't compared. In the check's Hf₂La₂O₇ on Ge, the insulator's conduction edge over the channel's valence edge is 0.71 eV above one group's measured value, and the barrier for holes is 0.65 eV below what follows from that group's gap of the insulator. This design may miss by another amount.", "this_stack": {"electron_barrier_ev": 2.769, "hole_barrier_ev": 2.101, "r2scan_gap_at_one_k_point_ev": 0.257}, "mean_of_all_stacks": {"electron_barrier_ev": 2.79, "hole_barrier_ev": 2.079, "percent_with_a_gap": 70.0}, "partly_crystallised": false, "strongest_bragg_peak_of_the_cations": 0.235, "mean_atom_of_the_channel_faces": {"bonds_to_insulator_anions": 2.062, "bonds_to_insulator_cations": 0.0, "bonds_along_the_face": 0.0, "share_with_under_four_bonds": 0.062}, "largest_force_left_ev_angstrom": 0.158, "quench_ps": 13.8, "structure_from_learned_potential": {"lattice_angstrom": [[11.361, 0.0, 0.0], [0.0, 11.361, 0.0], [0.0, 0.0, 33.394]], "sites_fractional": [["Ge", 0.0403, 0.0229, 0.4231], ["Ge", 0.2524, 0.2495, 0.4353], ["Ge", 0.0005, 0.4964, 0.4221], ["Ge", 0.2838, 0.7749, 0.4262], ["Ge", 0.501, 0.988, 0.4242], ["Ge", 0.7774, 0.2811, 0.4262], ["Ge", 0.5182, 0.543, 0.4283], ["Ge", 0.7476, 0.7524, 0.4133], ["Ge", 0.1399, 0.3704, 0.3841], ["Ge", 0.375, 0.133, 0.387], ["Ge", 0.1442, 0.881, 0.3816], ["Ge", 0.377, 0.63, 0.3814], ["Ge", 0.6248, 0.3866, 0.3871], ["Ge", 0.8827, 0.1304, 0.3838], ["Ge", 0.6262, 0.8857, 0.3758], ["Ge", 0.8852, 0.6271, 0.3791], ["Ge", 0.0055, 0.2553, 0.3407], ["Ge", 0.2604, 0.0088, 0.3397], ["Ge", 0.0095, 0.7576, 0.3405], ["Ge", 0.2522, 0.5016, 0.3408], ["Ge", 0.5035, 0.2538, 0.3436], ["Ge", 0.7585, 0.009, 0.3393], ["Ge", 0.501, 0.7525, 0.3384], ["Ge", 0.7514, 0.5015, 0.3405], ["Ge", 0.125, 0.125, 0.2977], ["Ge", 0.375, 0.375, 0.2977], ["Ge", 0.125, 0.625, 0.2977], ["Ge", 0.375, 0.875, 0.2977], ["Ge", 0.625, 0.125, 0.2977], ["Ge", 0.875, 0.375, 0.2977], ["Ge", 0.625, 0.625, 0.2977], ["Ge", 0.875, 0.875, 0.2977], ["Ge", 0.0, 0.0, 0.2552], ["Ge", 0.25, 0.25, 0.2552], ["Ge", 0.0, 0.5, 0.2552], ["Ge", 0.25, 0.75, 0.2552], ["Ge", 0.5, 0.0, 0.2552], ["Ge", 0.75, 0.25, 0.2552], ["Ge", 0.5, 0.5, 0.2552], ["Ge", 0.75, 0.75, 0.2552], ["Ge", 0.125, 0.375, 0.2126], ["Ge", 0.375, 0.125, 0.2126], ["Ge", 0.125, 0.875, 0.2126], ["Ge", 0.375, 0.625, 0.2126], ["Ge", 0.625, 0.375, 0.2126], ["Ge", 0.875, 0.125, 0.2126], ["Ge", 0.625, 0.875, 0.2126], ["Ge", 0.875, 0.625, 0.2126], ["Ge", 0.0, 0.25, 0.1701], ["Ge", 0.25, 0.0, 0.1701], ["Ge", 0.0, 0.75, 0.1701], ["Ge", 0.25, 0.5, 0.1701], ["Ge", 0.5, 0.25, 0.1701], ["Ge", 0.75, 0.0, 0.1701], ["Ge", 0.5, 0.75, 0.1701], ["Ge", 0.75, 0.5, 0.1701], ["Ge", 0.125, 0.125, 0.1276], ["Ge", 0.375, 0.375, 0.1276], ["Ge", 0.125, 0.625, 0.1276], ["Ge", 0.375, 0.875, 0.1276], ["Ge", 0.625, 0.125, 0.1276], ["Ge", 0.875, 0.375, 0.1276], ["Ge", 0.625, 0.625, 0.1276], ["Ge", 0.875, 0.875, 0.1276], ["Ge", 0.994, 0.0071, 0.082], ["Ge", 0.2417, 0.2579, 0.0849], ["Ge", 0.999, 0.499, 0.0822], ["Ge", 0.2527, 0.7523, 0.0825], ["Ge", 0.4987, 0.995, 0.0852], ["Ge", 0.748, 0.2561, 0.0826], ["Ge", 0.5015, 0.4969, 0.0834], ["Ge", 0.7543, 0.7459, 0.0826], ["Ge", 0.1056, 0.3599, 0.0374], ["Ge", 0.3674, 0.1243, 0.0472], ["Ge", 0.1288, 0.8871, 0.0407], ["Ge", 0.3785, 0.6211, 0.0391], ["Ge", 0.6339, 0.3865, 0.0377], ["Ge", 0.868, 0.1348, 0.0356], ["Ge", 0.6232, 0.8696, 0.0416], ["Ge", 0.8743, 0.6208, 0.0357], ["Ge", 0.9948, 0.2193, 0.9776], ["Ge", 0.2429, 0.0257, 0.9971], ["Ge", 0.0194, 0.7524, 0.9978], ["Ge", 0.2239, 0.5128, 0.0007], ["Ge", 0.5017, 0.2341, 0.0069], ["Ge", 0.7074, 0.025, 0.999], ["Ge", 0.5321, 0.7205, 0.9963], ["Ge", 0.7526, 0.5075, 0.9799], ["O", 0.5096, 0.634, 0.6219], ["O", 0.487, 0.2711, 0.793], ["Al", 0.2816, 0.6351, 0.762], ["O", 0.1376, 0.2622, 0.797], ["La", 0.5035, 0.1579, 0.5569], ["La", 0.5591, 0.3219, 0.9145], ["O", 0.4783, 0.1501, 0.8768], ["O", 0.4945, 0.7803, 0.9485], ["O", 0.7293, 0.8982, 0.5274], ["O", 0.4321, 0.7263, 0.5464], ["La", 0.2865, 0.2297, 0.6481], ["La", 0.1567, 0.4481, 0.8273], ["O", 0.9237, 0.9061, 0.8049], ["La", 0.0066, 0.094, 0.817], ["La", 0.7932, 0.5459, 0.8004], ["O", 0.5814, 0.3038, 0.6789], ["La", 0.9363, 0.1757, 0.5976], ["La", 0.2391, 0.2832, 0.9257], ["O", 0.1658, 0.6328, 0.8751], ["La", 0.3292, 0.1737, 0.826], ["O", 0.2608, 0.2571, 0.7138], ["La", 0.4296, 0.3768, 0.731], ["La", 0.0315, 0.3384, 0.5031], ["O", 0.389, 0.8266, 0.8733], ["La", 0.5321, 0.4278, 0.6222], ["La", 0.3437, 0.6569, 0.9133], ["O", 0.9502, 0.6901, 0.6564], ["O", 0.7921, 0.8202, 0.4572], ["O", 0.7194, 0.643, 0.5217], ["La", 0.8999, 0.7488, 0.5217], ["La", 0.5754, 0.756, 0.4979], ["O", 0.2945, 0.9788, 0.9493], ["O", 0.9973, 0.9573, 0.4682], ["O", 0.1506, 0.9038, 0.8462], ["O", 0.1798, 0.0131, 0.6117], ["O", 0.6134, 0.496, 0.7648], ["O", 0.1683, 0.4545, 0.5461], ["La", 0.0532, 0.2767, 0.7331], ["Al", 0.8062, 0.0544, 0.9158], ["O", 0.2471, 0.4869, 0.9478], ["O", 0.9296, 0.5969, 0.5614], ["O", 0.3783, 0.9815, 0.8109], ["Al", 0.2951, 0.8656, 0.8321], ["O", 0.1002, 0.8173, 0.5472], ["La", 0.7456, 0.7107, 0.6425], ["O", 0.7052, 0.9634, 0.804], ["O", 0.4158, 0.2793, 0.9643], ["O", 0.7485, 0.495, 0.6201], ["O", 0.9288, 0.1314, 0.9361], ["O", 0.1234, 0.5966, 0.7819], ["O", 0.3281, 0.4919, 0.7817], ["O", 0.6395, 0.7591, 0.754], ["O", 0.6304, 0.6126, 0.9735], ["O", 0.7543, 0.2374, 0.4755], ["O", 0.9231, 0.344, 0.5613], ["La", 0.7794, 0.3975, 0.6872], ["La", 0.0951, 0.9788, 0.912], ["Al", 0.2246, 0.3209, 0.5652], ["O", 0.4694, 0.5625, 0.4765], ["La", 0.6589, 0.174, 0.8261], ["O", 0.3656, 0.8374, 0.6191], ["La", 0.0121, 0.5967, 0.7183], ["O", 0.035, 0.5336, 0.4713], ["Al", 0.5892, 0.624, 0.7341], ["O", 0.1311, 0.2921, 0.608], ["O", 0.9613, 0.4827, 0.8569], ["O", 0.7368, 0.9223, 0.68], ["O", 0.1781, 0.646, 0.6091], ["O", 0.1294, 0.6376, 0.9859], ["O", 0.3602, 0.4353, 0.6615], ["La", 0.541, 0.8271, 0.8103], ["O", 0.3181, 0.3635, 0.8654], ["O", 0.7242, 0.3751, 0.9505], ["La", 0.8075, 0.8843, 0.7462], ["O", 0.7097, 0.1605, 0.8967], ["O", 0.3508, 0.012, 0.5505], ["O", 0.4345, 0.6216, 0.7263], ["O", 0.6147, 0.6442, 0.8335], ["Al", 0.8013, 0.8901, 0.8444], ["O", 0.8858, 0.98, 0.8783], ["La", 0.4935, 0.4758, 0.8279], ["O", 0.6343, 0.6539, 0.4315], ["La", 0.3307, 0.6451, 0.6623], ["O", 0.829, 0.5691, 0.9348], ["O", 0.8681, 0.8584, 0.5927], ["O", 0.7332, 0.963, 0.9507], ["La", 0.5041, 0.9751, 0.9148], ["O", 0.8939, 0.697, 0.7632], ["O", 0.8405, 0.7348, 0.853], ["Al", 0.7326, 0.9236, 0.5788], ["O", 0.1347, 0.131, 0.9727], ["O", 0.4962, 0.54, 0.8974], ["O", 0.7051, 0.0735, 0.5885], ["O", 0.4086, 0.866, 0.4411], ["O", 0.5845, 0.0178, 0.4665], ["O", 0.9021, 0.375, 0.4363], ["La", 0.756, 0.465, 0.5512], ["O", 0.437, 0.0884, 0.6226], ["La", 0.0305, 0.4961, 0.6096], ["La", 0.2385, 0.6549, 0.535], ["La", 0.0314, 0.7404, 0.8226], ["O", 0.6532, 0.8784, 0.8736], ["O", 0.9914, 0.4241, 0.6749], ["O", 0.1835, 0.2221, 0.5272], ["La", 0.6754, 0.6817, 0.8995], ["O", 0.585, 0.1174, 0.9799], ["O", 0.6673, 0.3748, 0.8539], ["O", 0.969, 0.1127, 0.7492], ["O", 0.2072, 0.6687, 0.7149], ["La", 0.1516, 0.0173, 0.5227], ["O", 0.2245, 0.7389, 0.4718], ["O", 0.0271, 0.3405, 0.9426], ["O", 0.3679, 0.3019, 0.583], ["O", 0.6069, 0.326, 0.5676], ["O", 0.6181, 0.8367, 0.5977], ["O", 0.9565, 0.0991, 0.5345], ["La", 0.8017, 0.0347, 0.4858], ["O", 0.891, 0.4354, 0.75], ["O", 0.1352, 0.1346, 0.446], ["O", 0.1615, 0.1447, 0.8791], ["O", 0.8575, 0.2192, 0.8318], ["O", 0.0111, 0.7942, 0.9464], ["O", 0.315, 0.7491, 0.7969], ["Al", 0.4825, 0.7638, 0.5944], ["La", 0.0286, 0.5787, 0.9219], ["La", 0.8594, 0.3284, 0.8904], ["O", 0.8185, 0.2104, 0.6536], ["La", 0.0658, 0.822, 0.6155], ["O", 0.68, 0.5897, 0.6928], ["La", 0.6556, 0.093, 0.6568], ["Al", 0.332, 0.9813, 0.6024]]}, "structure_after_r2scan": {"lattice_angstrom": [[11.361, 0.0, 0.0], [0.0, 11.361, 0.0], [0.0, 0.0, 33.394]], "sites_fractional": [["Ge", 0.035, 0.0304, 0.4227], ["Ge", 0.2513, 0.2493, 0.4375], ["Ge", 0.0027, 0.4985, 0.4276], ["Ge", 0.282, 0.7772, 0.4303], ["Ge", 0.4974, 0.9894, 0.4294], ["Ge", 0.7858, 0.2738, 0.4298], ["Ge", 0.5147, 0.5328, 0.4266], ["Ge", 0.7425, 0.7431, 0.4174], ["Ge", 0.1419, 0.3753, 0.3852], ["Ge", 0.373, 0.1316, 0.3872], ["Ge", 0.1423, 0.8823, 0.3836], ["Ge", 0.3746, 0.6328, 0.3821], ["Ge", 0.6284, 0.3779, 0.3886], ["Ge", 0.881, 0.1311, 0.3824], ["Ge", 0.6257, 0.8852, 0.3797], ["Ge", 0.8861, 0.6259, 0.3813], ["Ge", 0.0074, 0.2592, 0.3417], ["Ge", 0.2599, 0.0066, 0.3407], ["Ge", 0.0092, 0.7571, 0.3416], ["Ge", 0.2519, 0.5037, 0.3407], ["Ge", 0.5032, 0.2507, 0.3438], ["Ge", 0.7552, 0.0061, 0.34], ["Ge", 0.5013, 0.7544, 0.3401], ["Ge", 0.7525, 0.499, 0.3423], ["Ge", 0.125, 0.125, 0.2977], ["Ge", 0.375, 0.375, 0.2977], ["Ge", 0.125, 0.625, 0.2977], ["Ge", 0.375, 0.875, 0.2977], ["Ge", 0.625, 0.125, 0.2977], ["Ge", 0.875, 0.375, 0.2977], ["Ge", 0.625, 0.625, 0.2977], ["Ge", 0.875, 0.875, 0.2977], ["Ge", 0.0, 0.0, 0.2552], ["Ge", 0.25, 0.25, 0.2552], ["Ge", 0.0, 0.5, 0.2552], ["Ge", 0.25, 0.75, 0.2552], ["Ge", 0.5, 0.0, 0.2552], ["Ge", 0.75, 0.25, 0.2552], ["Ge", 0.5, 0.5, 0.2552], ["Ge", 0.75, 0.75, 0.2552], ["Ge", 0.125, 0.375, 0.2126], ["Ge", 0.375, 0.125, 0.2126], ["Ge", 0.125, 0.875, 0.2126], ["Ge", 0.375, 0.625, 0.2126], ["Ge", 0.625, 0.375, 0.2126], ["Ge", 0.875, 0.125, 0.2126], ["Ge", 0.625, 0.875, 0.2126], ["Ge", 0.875, 0.625, 0.2126], ["Ge", 0.0, 0.25, 0.1701], ["Ge", 0.25, 0.0, 0.1701], ["Ge", 0.0, 0.75, 0.1701], ["Ge", 0.25, 0.5, 0.1701], ["Ge", 0.5, 0.25, 0.1701], ["Ge", 0.75, 0.0, 0.1701], ["Ge", 0.5, 0.75, 0.1701], ["Ge", 0.75, 0.5, 0.1701], ["Ge", 0.125, 0.125, 0.1276], ["Ge", 0.375, 0.375, 0.1276], ["Ge", 0.125, 0.625, 0.1276], ["Ge", 0.375, 0.875, 0.1276], ["Ge", 0.625, 0.125, 0.1276], ["Ge", 0.875, 0.375, 0.1276], ["Ge", 0.625, 0.625, 0.1276], ["Ge", 0.875, 0.875, 0.1276], ["Ge", 0.9944, 0.0047, 0.0833], ["Ge", 0.2416, 0.2558, 0.0864], ["Ge", 0.9986, 0.4988, 0.0836], ["Ge", 0.2533, 0.749, 0.0839], ["Ge", 0.4971, 0.9938, 0.0863], ["Ge", 0.75, 0.2534, 0.084], ["Ge", 0.5017, 0.4968, 0.0849], ["Ge", 0.7533, 0.7452, 0.0836], ["Ge", 0.099, 0.351, 0.041], ["Ge", 0.3617, 0.1186, 0.0485], ["Ge", 0.1247, 0.8788, 0.0433], ["Ge", 0.3725, 0.6131, 0.0408], ["Ge", 0.6324, 0.3817, 0.0409], ["Ge", 0.863, 0.1259, 0.0373], ["Ge", 0.6157, 0.8634, 0.0433], ["Ge", 0.8687, 0.6145, 0.0375], ["Ge", 0.9811, 0.203, 0.9785], ["Ge", 0.2319, 0.0174, 0.9999], ["Ge", 0.017, 0.7397, 0.0019], ["Ge", 0.2166, 0.4975, 0.0054], ["Ge", 0.4992, 0.2334, 0.0122], ["Ge", 0.6985, 0.0176, 0.0018], ["Ge", 0.5221, 0.7132, 0.9992], ["Ge", 0.7427, 0.4976, 0.9839], ["O", 0.4877, 0.5921, 0.6244], ["O", 0.4783, 0.2455, 0.7996], ["Al", 0.2692, 0.6137, 0.7656], ["O", 0.1274, 0.2359, 0.8007], ["La", 0.4817, 0.1138, 0.5566], ["La", 0.555, 0.2996, 0.919], ["O", 0.4246, 0.1448, 0.8928], ["O", 0.4781, 0.7634, 0.9516], ["O", 0.7039, 0.8587, 0.5284], ["O", 0.4042, 0.6783, 0.5493], ["La", 0.2745, 0.1945, 0.653], ["La", 0.1401, 0.4266, 0.83], ["O", 0.9092, 0.8823, 0.8089], ["La", 0.9987, 0.0649, 0.8187], ["La", 0.776, 0.5241, 0.8015], ["O", 0.5621, 0.2724, 0.6818], ["La", 0.9341, 0.1363, 0.6018], ["La", 0.2444, 0.255, 0.9272], ["O", 0.154, 0.6071, 0.8806], ["La", 0.3145, 0.1546, 0.8297], ["O", 0.25, 0.2279, 0.7189], ["La", 0.4151, 0.3543, 0.7327], ["La", 0.0202, 0.3039, 0.5027], ["O", 0.3694, 0.7912, 0.8789], ["La", 0.5075, 0.3879, 0.6216], ["La", 0.3368, 0.6203, 0.9164], ["O", 0.925, 0.6749, 0.6644], ["O", 0.7948, 0.8025, 0.4613], ["O", 0.6979, 0.5951, 0.5232], ["La", 0.8703, 0.7101, 0.5271], ["La", 0.5524, 0.7146, 0.5037], ["O", 0.2817, 0.9707, 0.9527], ["O", 0.9876, 0.968, 0.4673], ["O", 0.1397, 0.8814, 0.8495], ["O", 0.1513, 0.9676, 0.6121], ["O", 0.6001, 0.4663, 0.7659], ["O", 0.1534, 0.4131, 0.5484], ["La", 0.0421, 0.253, 0.7365], ["Al", 0.7885, 0.0348, 0.9175], ["O", 0.2326, 0.4642, 0.9534], ["O", 0.8885, 0.5752, 0.5769], ["O", 0.3792, 0.9608, 0.8256], ["Al", 0.2848, 0.8399, 0.8373], ["O", 0.0709, 0.7714, 0.5472], ["La", 0.7352, 0.6484, 0.6343], ["O", 0.6918, 0.9418, 0.8065], ["O", 0.4135, 0.2867, 0.9718], ["O", 0.7194, 0.441, 0.6212], ["O", 0.9091, 0.1156, 0.9389], ["O", 0.1146, 0.5813, 0.787], ["O", 0.3164, 0.4708, 0.7853], ["O", 0.6333, 0.7228, 0.7571], ["O", 0.6217, 0.6047, 0.9798], ["O", 0.7896, 0.2265, 0.4799], ["O", 0.9156, 0.3079, 0.5614], ["La", 0.7632, 0.3627, 0.6894], ["La", 0.0796, 0.9604, 0.9147], ["Al", 0.2048, 0.2778, 0.5681], ["O", 0.4561, 0.5365, 0.4739], ["La", 0.6579, 0.1531, 0.8253], ["O", 0.3446, 0.7979, 0.6221], ["La", 0.9961, 0.5725, 0.7217], ["O", 0.0329, 0.5249, 0.4784], ["Al", 0.5799, 0.5936, 0.7339], ["O", 0.1166, 0.2534, 0.6125], ["O", 0.9484, 0.4647, 0.8623], ["O", 0.704, 0.9382, 0.695], ["O", 0.1543, 0.6086, 0.6109], ["O", 0.1232, 0.6224, 0.992], ["O", 0.342, 0.4008, 0.6651], ["La", 0.5298, 0.7993, 0.8103], ["O", 0.2992, 0.3524, 0.8683], ["O", 0.7197, 0.3639, 0.9551], ["La", 0.7962, 0.8582, 0.7476], ["O", 0.6868, 0.1341, 0.897], ["O", 0.3281, 0.968, 0.5535], ["O", 0.4247, 0.5929, 0.7274], ["O", 0.5928, 0.6207, 0.8368], ["Al", 0.7852, 0.8684, 0.847], ["O", 0.8702, 0.9569, 0.8819], ["La", 0.4818, 0.4477, 0.8307], ["O", 0.6264, 0.6464, 0.4338], ["La", 0.3108, 0.6108, 0.6649], ["O", 0.8202, 0.5639, 0.9416], ["O", 0.8365, 0.8227, 0.5961], ["O", 0.7196, 0.9504, 0.9548], ["La", 0.4764, 0.9506, 0.9116], ["O", 0.8854, 0.6695, 0.7684], ["O", 0.8207, 0.7128, 0.8562], ["Al", 0.7023, 0.8856, 0.5798], ["O", 0.1201, 0.1167, 0.9765], ["O", 0.4952, 0.5063, 0.9033], ["O", 0.6633, 0.0325, 0.5878], ["O", 0.4092, 0.8643, 0.4454], ["O", 0.5695, 0.0361, 0.4724], ["O", 0.9034, 0.3766, 0.4363], ["La", 0.738, 0.4098, 0.5511], ["O", 0.4068, 0.0484, 0.627], ["La", 0.0164, 0.453, 0.612], ["La", 0.2095, 0.6173, 0.5343], ["La", 0.0149, 0.7164, 0.8275], ["O", 0.6369, 0.8563, 0.8759], ["O", 0.9751, 0.3979, 0.6778], ["O", 0.1531, 0.1775, 0.5323], ["La", 0.6619, 0.6601, 0.9018], ["O", 0.5851, 0.1207, 0.9855], ["O", 0.6637, 0.3535, 0.8562], ["O", 0.9638, 0.0853, 0.7517], ["O", 0.1948, 0.64, 0.7186], ["La", 0.1305, 0.9689, 0.5267], ["O", 0.2218, 0.7436, 0.4759], ["O", 0.0136, 0.3252, 0.9465], ["O", 0.3484, 0.2611, 0.5855], ["O", 0.5858, 0.2864, 0.5652], ["O", 0.5946, 0.7879, 0.597], ["O", 0.9298, 0.0355, 0.5427], ["La", 0.7911, 0.0096, 0.492], ["O", 0.8831, 0.4086, 0.7547], ["O", 0.1215, 0.1487, 0.4442], ["O", 0.1458, 0.1257, 0.883], ["O", 0.8514, 0.1942, 0.8347], ["O", 0.0096, 0.7814, 0.9511], ["O", 0.3097, 0.7336, 0.7986], ["Al", 0.4571, 0.7204, 0.5968], ["La", 0.0207, 0.5529, 0.9272], ["La", 0.85, 0.3085, 0.8915], ["O", 0.8055, 0.1831, 0.6523], ["La", 0.0368, 0.7815, 0.6175], ["O", 0.6753, 0.5588, 0.6939], ["La", 0.6295, 0.0731, 0.6578], ["Al", 0.307, 0.9411, 0.6056]]}, "definitions": "The barrier for holes is the channel's valence edge less the insulator's, and that for electrons is the insulator's conduction edge less the channel's. By our own rule, the glass's valence edge passes over one filled level for every 20 anions, which in oxides usually puts it 0.2 to 0.7 eV under the highest, and with nitrogen can put it further. Its conduction edge passes over up to as many empty levels that are spread over fewer than ten atoms.", "run_times": ["r²SCAN and HSE06 on the channel's crystal in our DFT code (8 atoms): 44 s on 16 vCPUs (Intel Xeon).", "melt, quench and vibrations of the glass with PET-MAD, 6 runs (100 atoms): 1,351 to 2,062 s each on 4 vCPUs (AMD EPYC).", "r²SCAN relaxation of the glass in our DFT code, 6 runs (100 atoms): 191 to 629 s each on 16 vCPUs (AMD EPYC, Intel Xeon).", "levels of the glass in our DFT code, once with HSE06 and twice with dielectric-dependent PBE0, 6 runs (100 atoms): 270 to 634 s each on 16 vCPUs (AMD EPYC, Intel Xeon).", "melt and quench of the insulator on the channel with PET-MAD, 10 runs (219 atoms): 540 to 3,823 s each on 16 vCPUs (AMD EPYC, Intel Xeon).", "r²SCAN relaxation of the stack in our DFT code, 10 runs (219 atoms): 347 to 895 s each on 16 vCPUs (AMD EPYC, Intel Xeon)."]}